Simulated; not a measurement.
{"formula": "CrPd6Au3", "space_group": "P2_1/m", "property": "relaxed structure and formation energy", "method": {"name": "r²SCAN", "program": "dft", "known_error": "On magnetic metals in our tests, it missed measured formation enthalpies by 0.08 eV per atom and volumes by 2% on average. Its competing phases and elements may have used any of our builds. Put on one zero, their energies agreed within 0.13 meV per atom in nine of ten, but about one magnetic run in fifty ended in another state."}, "notes": ["A learned potential took the relaxation's first steps, and DFT finished it. No distortion of lower symmetry was looked for, except any that an order of spins or orbitals brings, so the crystal may be unstable against one.", "The values with spin–orbit coupling rest on a further run, with no atom moved and the spins started along c. All the others leave it out.", "The hull is built from a list of measured and predicted phases of these elements, in the same method. Most of those were relaxed by a learned potential and then loosely by DFT, which in a few left the potential's cell as it was.", "In our tests the cohesive energies of 22 transition metals missed by 0.4 eV per atom on average, and a compound carries its elements' errors in proportion.", "The states at the Fermi level are averaged over about 0.1 eV.", "A label such as Pd1 counts that element's sites, in the structure's order.", "The formation energy is relative to antiferromagnetic bcc Cr, fcc Pd (ferromagnetic in r²SCAN, unlike the real metal; the moments lower that metal by about 10 meV per Pd atom) and fcc Au.", "Our list of phases has no other structure of this formula, so none was compared.", "r²SCAN puts the magnetic metals Cr, Fe and Co too low in energy beside many of their compounds, so one that has been made can seem unstable, most of all where that element is among its competing phases. In our tests, the formation energies of CoSb, Co₂P, Zr₂Co, HfCo₂, FeGe, FeSi and Cr₃Si lay about 0.1 to 0.2 eV per atom above measured ones, but those of Pt's alloys with Cr or Fe (CrPt₃, FePt, FePt₃ and Fe₃Pt) lay about as far below.", "r²SCAN can give a metal moments that are too large, or that the real one lacks, and can choose the wrong order."], "structure": {"cell": {"a": 7.425, "b": 4.635, "c": 9.772, "beta": 111.07}, "sites": [["Cr", "2e", 0.1171, 0.25, 0.077], ["Pd", "2e", 0.1089, 0.25, 0.5712], ["Pd", "2e", 0.3038, 0.25, 0.3659], ["Pd", "2e", 0.4977, 0.25, 0.1693], ["Pd", "2e", 0.5121, 0.25, 0.6737], ["Pd", "2e", 0.7206, 0.25, 0.9734], ["Pd", "2e", 0.9124, 0.25, 0.7816], ["Au", "2e", 0.3131, 0.25, 0.8717], ["Au", "2e", 0.7043, 0.25, 0.4737], ["Au", "2e", 0.9085, 0.25, 0.2714]], "relaxed_in": "r²SCAN", "before_relaxation": {"source": "a calculated one from the Alexandria database", "space_group": "P2_1/m", "cell": {"a": 7.489, "b": 4.669, "c": 9.891, "beta": 111.45}, "sites": [["Cr", "2e", 0.1208, 0.25, 0.0805], ["Pd", "2e", 0.1102, 0.25, 0.5724], ["Pd", "2e", 0.3033, 0.25, 0.3654], ["Pd", "2e", 0.4974, 0.25, 0.1704], ["Pd", "2e", 0.5141, 0.25, 0.6747], ["Pd", "2e", 0.7269, 0.25, 0.9749], ["Pd", "2e", 0.9166, 0.25, 0.7866], ["Au", "2e", 0.3164, 0.25, 0.8734], ["Au", "2e", 0.7056, 0.25, 0.4754], ["Au", "2e", 0.9084, 0.25, 0.2728]]}}, "values": {"formation_energy_eV_per_atom": -0.094, "energy_above_hull_meV_per_atom": 37, "cohesive_energy_eV_per_atom": 3.93, "band_gap_eV": 0.0, "states_at_fermi_level_per_eV_per_atom": 0.88, "unenhanced_sommerfeld_coefficient_mJ_per_K2_per_mol_of_atoms": 2.08, "density_g_per_cm3": 13.56, "volume_Å3_per_atom": 15.69, "magnetic_order": "antiferromagnetic", "kind_of_order_is_decided_in_this_method": true, "net_moment_μB_per_formula_unit": 0.0, "formation_energy_with_spin_orbit_eV_per_atom": -0.1, "band_gap_with_spin_orbit_eV": 0.0, "states_at_fermi_level_with_spin_orbit_per_eV_per_atom": 0.88, "dimensions_of_bonding": 3, "is_polar": false, "nearest_neighbours_Å": {"Cr–Pd": 2.64, "Pd–Au": 2.73, "Pd–Pd": 2.73}, "neighbours": {"Cr": "8 Pd at 2.64 to 2.75 Å, 2 Au at 2.85 and 2.87 Å and 2 Cr at 2.96 Å [anticuboctahedron]", "Pd1": "7 Au (1 at 2.77, 1 at 2.78 and 5 at 2.81 Å) and 5 Pd at 2.79 to 2.92 Å [anticuboctahedron]", "Pd2": "1 Cr at 2.66 Å, 4 Au (1 at 2.74, 1 at 2.77 and 2 at 2.81 Å) and 7 Pd at 2.78 to 2.89 Å [anticuboctahedron]", "Pd3": "1 Cr at 2.64 Å, 5 Au (1 at 2.73, 3 at 2.81 and 1 at 2.85 Å) and 6 Pd at 2.78 to 2.95 Å [anticuboctahedron]", "Pd4": "8 Pd at 2.77 to 2.84 Å and 4 Au (1 at 2.80, 1 at 2.83 and 2 at 2.89 Å) [anticuboctahedron]", "Pd5 and Pd6": "5 Pd at 2.73 to 2.95 Å, 3 Cr at 2.74 to 2.75 Å and 4 Au at 2.74 to 2.85 Å [anticuboctahedron]", "Au1": "9 Pd at 2.73 to 2.83 Å, 1 Cr at 2.87 Å and 2 Au at 2.89 Å [anticuboctahedron]", "Au2": "11 Pd at 2.77 to 2.89 Å and 1 Au at 2.89 Å [anticuboctahedron]", "Au3": "8 Pd at 2.74 to 2.85 Å, 1 Cr at 2.85 Å and 3 Au at 2.89 Å [anticuboctahedron]"}, "lowest_mixture_of_other_formulas": [{"formula": "PdAu", "space_group": "I4_1/amd", "share_of_atoms": 0.6, "formation_energy_eV_per_atom": -0.111, "structure_is_from": "our own calculations"}, {"formula": "CrPd3", "space_group": "Pm-3m", "share_of_atoms": 0.4, "formation_energy_eV_per_atom": -0.161, "structure_is_from": "the Materials Project"}], "energy_above_that_mixture_meV_per_atom": 37}, "run_times": {"relaxation_and_ground_state": ["The learned potential PET-OMat, first guess at the structure, which DFT may not use (20 atoms): 11 s on 4 vCPUs (Intel Xeon).", "r²SCAN single point (20 atoms, 36 k-points, spin-polarised): 45 s on 4 vCPUs (Intel Xeon).", "r²SCAN single point, 14 runs (spin-polarised): from 10 s (20 atoms, 96 k-points, light settings) to 1.8 min (20 atoms, 288 k-points) on 16 vCPUs, summing to 11 min.", "r²SCAN relaxation, 2 runs (spin-polarised): 59 s (20 atoms, 120 k-points, 5 steps) and 62 s (40 atoms, 70 k-points, 6 steps) on 16 vCPUs.", "r²SCAN single point with band energies (40 atoms, 140 k-points, bands at 136 k-points, spin-polarised): 8.6 min on 16 vCPUs (Intel Xeon).", "r²SCAN single point with density of states (40 atoms, 30 k-points, 240-point k-mesh for the density of states, spin-polarised): 54 s on 16 vCPUs (AMD EPYC).", "r²SCAN+SOC single point with density of states (40 atoms, 30 k-points, 240-point k-mesh for the density of states): 12 min on 16 vCPUs (Intel Xeon).", "Together these used 9.3 vCPU-hours."]}}